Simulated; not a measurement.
{"material": "amorphous SiO₂/largely crystalline HfO₂ with an oxide layer of 75% Ca and 25% Ra", "family": "dipole layers between amorphous silica and largely crystalline hafnia", "design": {"dopant": "Ca", "codopant": "Ra", "share": 25}, "added_cations_1e14_per_cm2": {"Ca": 5.44, "Ra": 1.81}, "method": "Learned potentials made this structure. NEP89 quenched the two films, and PET-MAD relaxed them, and then, with every mass set to 25 u, melted the middle of the stack at 5000 K, held it at 3200 K for 4.5 ps, cooled it to 1400 K in 9 ps and then to 100 K, and relaxed it. r²SCAN at 500 eV (PAW, Γ point, dipole correction) then relaxed it for up to 12 steps, towards 0.12 eV/Å. Atoms tagged 0 stayed where the potentials put them, and those tagged 2 moved as one body. The undoped stacks' and crystalline oxides' values were calculated beforehand in the DFT code, with the same PAW files. A threshold shift is the vacuum step of a blank, which is the same stack with a layer of HfO₂, less this stack's.", "check_against_measurements": "This method missed its check: for six elements, differences between mean shifts were 0.32 V off, where 0.25 was allowed and predicting no change gives 0.44. That supports a large change's direction, and not its size. The other quantities are unchecked. No measured shift was compared for Ca. No measured shift was compared for Ra.", "limits": "There is no silicon channel, gate metal or fixed charge, and the layer was put at the interface by hand. The potentials have no explicit long-range electrostatics. PET-MAD's energies favour large dipoles more than r²SCAN's do, so it probably exaggerates differences between layers. The slab's free faces can set its gap. The melt's height is fixed by an assumed volume for each oxide, which the added thickness mostly repeats.", "note": "This is one small glass. Its step scatters from glass to glass by 0.6 to 1.2 V, depending on the layer, so only the mean of many is a prediction. A state's shares are as the DFT code divides it among the atoms, and another division would give other shares.", "zero_of_the_shifts": "The blank only adds HfO₂ to HfO₂, which should shift nothing, yet its vacuum step lies 0.26 ± 0.05 V from that of the stack with no layer, for an unknown cause. So the zero of these shifts is unsure by about that much, and those from the blank were mostly more negative than the measured ones.", "threshold_shift_of_all_cells_V": {"mean": -1.107, "standard_error": 0.083, "cells": 127, "mean_from_the_stack_with_no_layer": -0.846}, "r2SCAN": {"vacuum_step_hafnia_less_silica_eV": -1.216, "slab_gap_eV": 4.062, "highest_filled_state_shares": {"O": 0.95, "Si": 0.05, "Hf": 0.0, "Ca": 0.0, "Ra": 0.0}, "lowest_empty_state_shares": {"O": 0.39, "Si": 0.0, "Hf": 0.61, "Ca": 0.0, "Ra": 0.0}, "threshold_shift_V": -0.574, "largest_force_left_eV_per_angstrom": 0.121, "dopants": {"Ca": {"effective_coordination_number": 4.34, "oxygen_bond_angstrom": 2.305, "share_of_its_oxygens_on_Si": 0.76, "share_of_its_oxygens_on_Hf": 0.29}, "Ra": {"effective_coordination_number": 5.41, "oxygen_bond_angstrom": 2.782, "share_of_its_oxygens_on_Si": 0.5, "share_of_its_oxygens_on_Hf": 0.5}}, "Si_O_Si_bridges": 42, "oxygens_on_one_Si": 12, "O_O_bonds": 0}, "structure_from_the_learned_potentials": {"cell_angstrom": [10.5, 10.5, 29.0], "elements": "O O Si O Si O Si O O O O Si O Si O O Si O O O O O O Si O O O O Si O O O Si Si Si O O Si O O Si O Si O O Si Si O O Si O Si Si O Si Si O O O O O O O O O O O Si O O Si Si Hf O O Hf O Hf Hf O O O O O O Hf O Hf O O O O O Hf Hf O Hf Hf O O Hf Hf O O Hf Hf Hf O O Hf O Hf O O O O O O Hf Hf O O O Hf O Hf O O O O O O O O O O O O Hf O O O Hf Hf Ca O Ca Ca Ca O Ra O O O Ra Ca O Ca O O", "tags": "1110001100010010101011111100111101111010010011000101000010111001101101012222221122122222112122221221112112112121112222121212112111211111211211211111111111111111", "positions_angstrom": [[7.701, 2.805, 10.402], [1.387, 5.778, 12.531], [10.428, 5.191, 12.169], [10.055, 2.446, 9.054], [4.059, 4.326, 6.104], [10.076, 6.903, 7.896], [2.901, 6.33, 12.679], [8.771, 0.487, 13.004], [9.13, 8.247, 6.017], [6.52, 6.773, 7.859], [8.006, 0.011, 5.949], [4.868, 7.926, 11.402], [5.602, 4.932, 6.038], [1.937, 6.441, 5.796], [0.555, 8.031, 9.787], [5.473, 0.71, 6.686], [5.461, 5.087, 12.009], [7.048, 4.171, 8.091], [5.732, 6.732, 12.111], [9.766, 10.467, 7.802], [9.346, 0.322, 10.262], [5.522, 8.107, 9.931], [3.462, 3.236, 9.969], [4.071, 1.89, 9.307], [0.047, 3.754, 11.38], [9.687, 6.23, 11.157], [3.003, 5.303, 5.258], [2.064, 6.485, 7.421], [8.519, 10.274, 11.577], [6.317, 4.451, 13.189], [1.346, 4.153, 9.098], [3.128, 5.989, 9.825], [3.913, 1.186, 6.531], [9.551, 7.685, 10.532], [6.596, 3.479, 9.505], [5.0, 9.337, 12.214], [9.521, 4.857, 13.424], [9.46, 9.825, 6.312], [5.519, 2.38, 8.887], [7.665, 1.368, 8.144], [1.809, 9.397, 6.054], [8.229, 7.777, 9.614], [6.841, 5.403, 7.036], [6.835, 9.361, 8.063], [9.229, 8.794, 11.693], [0.67, 3.033, 10.042], [6.793, 7.977, 8.918], [0.389, 10.054, 5.528], [3.007, 0.001, 5.821], [5.409, 0.313, 11.644], [3.948, 2.685, 5.812], [2.927, 4.626, 9.114], [1.074, 7.456, 8.257], [0.328, 6.162, 5.491], [9.141, 1.09, 8.818], [9.542, 6.713, 6.369], [2.371, 2.585, 14.703], [3.537, 4.511, 7.585], [4.263, 0.652, 10.401], [6.961, 10.497, 11.172], [5.819, 4.579, 10.505], [3.166, 1.264, 7.976], [1.465, 8.93, 7.616], [2.091, 0.33, 13.515], [3.849, 4.966, 12.451], [2.218, 7.992, 5.292], [3.007, 0.968, 18.067], [8.87, 0.984, 14.611], [8.254, 5.712, 6.256], [1.489, 1.751, 10.604], [6.946, 0.243, 7.192], [1.505, 1.182, 14.767], [9.883, 8.829, 23.305], [2.879, 2.331, 21.736], [8.128, 4.735, 23.731], [8.132, 0.921, 22.216], [9.878, 2.334, 21.733], [4.63, 0.921, 22.219], [4.802, 5.181, 18.314], [8.121, 1.43, 19.928], [2.88, 7.579, 21.719], [1.131, 9.973, 23.737], [9.876, 6.525, 18.109], [8.134, 9.978, 23.737], [9.882, 5.052, 21.917], [6.382, 8.83, 23.309], [6.38, 10.306, 21.927], [1.133, 6.167, 22.199], [8.008, 5.11, 16.281], [1.374, 3.474, 19.405], [4.628, 9.977, 23.742], [1.124, 1.008, 20.027], [9.886, 7.58, 21.717], [2.882, 3.585, 23.317], [6.381, 3.588, 23.312], [8.129, 2.292, 23.688], [2.9, 2.155, 19.65], [9.88, 3.586, 23.315], [9.883, 10.306, 21.921], [6.549, 9.132, 17.8], [4.648, 10.108, 17.83], [8.117, 5.389, 18.207], [4.632, 2.29, 23.693], [5.182, 1.491, 12.681], [6.45, 7.921, 19.559], [1.131, 0.92, 22.215], [10.024, 2.311, 19.577], [1.215, 8.903, 19.666], [1.131, 7.531, 23.675], [9.904, 7.909, 19.581], [1.132, 4.729, 23.733], [0.907, 5.157, 18.383], [1.107, 6.423, 20.087], [4.66, 6.377, 20.059], [6.381, 5.053, 21.911], [8.134, 7.537, 23.67], [6.376, 2.332, 21.732], [2.883, 5.05, 21.919], [2.891, 7.67, 19.49], [8.132, 6.17, 22.197], [4.666, 1.088, 20.145], [4.633, 4.734, 23.733], [8.098, 6.514, 20.045], [2.881, 8.828, 23.307], [6.681, 4.078, 18.822], [8.248, 10.314, 17.897], [1.127, 2.286, 23.69], [6.34, 6.567, 18.005], [9.934, 9.162, 17.849], [4.753, 4.794, 16.354], [6.383, 7.582, 21.718], [2.828, 8.866, 17.707], [4.329, 3.422, 19.123], [4.661, 10.084, 15.894], [2.859, 6.013, 18.171], [6.268, 1.176, 17.893], [4.635, 7.536, 23.67], [7.989, 2.336, 14.638], [6.238, 2.283, 19.559], [2.881, 10.304, 21.923], [9.972, 1.176, 17.965], [9.518, 4.004, 18.687], [4.632, 6.168, 22.198], [1.207, 10.254, 18.053], [1.364, 10.292, 9.722], [3.099, 6.818, 14.212], [2.934, 9.119, 14.93], [8.075, 3.231, 12.5], [2.942, 2.194, 12.368], [0.922, 4.649, 16.516], [5.47, 2.206, 15.387], [8.189, 9.096, 19.689], [10.397, 1.619, 14.677], [3.301, 7.602, 11.727], [6.412, 6.647, 15.134], [9.653, 3.869, 15.446], [1.508, 0.137, 16.023], [2.725, 4.814, 15.383], [8.405, 10.476, 15.777], [4.622, 8.854, 19.54]]}, "structure_after_r2SCAN": {"cell_angstrom": [10.5, 10.5, 29.0], "elements": "O O Si O Si O Si O O O O Si O Si O O Si O O O O O O Si O O O O Si O O O Si Si Si O O Si O O Si O Si O O Si Si O O Si O Si Si O Si Si O O O O O O O O O O O Si O O Si Si Hf O O Hf O Hf Hf O O O O O O Hf O Hf O O O O O Hf Hf O Hf Hf O O Hf Hf O O Hf Hf Hf O O Hf O Hf O O O O O O Hf Hf O O O Hf O Hf O O O O O O O O O O O O Hf O O O Hf Hf Ca O Ca Ca Ca O Ra O O O Ra Ca O Ca O O", "tags": "1110001100010010101011111100111101111010010011000101000010111001101101012222221122122222112122221221112112112121112222121212112111211111211211211111111111111111", "positions_angstrom": [[7.656, 2.817, 10.388], [1.302, 5.957, 12.438], [10.523, 5.085, 11.935], [10.055, 2.446, 9.054], [4.059, 4.326, 6.104], [10.076, 6.903, 7.896], [2.852, 6.374, 12.376], [8.742, 0.417, 12.918], [9.13, 8.247, 6.017], [6.52, 6.773, 7.859], [8.006, 0.011, 5.949], [4.856, 7.99, 11.346], [5.602, 4.932, 6.038], [1.937, 6.441, 5.796], [0.586, 7.979, 9.814], [5.473, 0.71, 6.686], [5.416, 5.102, 11.896], [7.048, 4.171, 8.091], [5.646, 6.753, 12.04], [9.766, 10.467, 7.802], [9.314, 0.328, 10.264], [5.49, 8.137, 9.881], [3.469, 3.233, 9.965], [4.017, 1.843, 9.28], [0.583, 3.729, 11.226], [9.668, 6.08, 10.957], [3.003, 5.303, 5.258], [2.064, 6.485, 7.421], [8.531, 10.183, 11.505], [6.247, 4.458, 13.08], [1.418, 3.866, 8.76], [2.77, 5.861, 9.905], [3.913, 1.186, 6.531], [9.578, 7.6, 10.462], [6.561, 3.465, 9.466], [4.96, 9.366, 12.21], [9.582, 4.608, 13.114], [9.46, 9.825, 6.312], [5.478, 2.362, 8.898], [7.665, 1.368, 8.144], [1.809, 9.397, 6.054], [8.201, 7.767, 9.641], [6.841, 5.403, 7.036], [6.835, 9.361, 8.063], [9.303, 8.716, 11.659], [0.847, 2.841, 9.866], [6.793, 7.977, 8.918], [0.389, 10.054, 5.528], [3.007, 0.001, 5.821], [5.458, 0.308, 11.577], [3.948, 2.685, 5.812], [2.85, 4.557, 9.052], [1.074, 7.456, 8.257], [0.328, 6.162, 5.491], [9.141, 1.09, 8.818], [9.542, 6.713, 6.369], [2.568, 2.433, 14.358], [3.537, 4.511, 7.585], [4.274, 0.608, 10.39], [6.96, 10.332, 11.11], [5.775, 4.632, 10.394], [3.166, 1.264, 7.976], [1.465, 8.93, 7.616], [2.106, 0.204, 13.064], [3.782, 4.964, 12.26], [2.218, 7.992, 5.292], [3.37, 0.942, 17.668], [9.04, 0.935, 14.47], [8.254, 5.712, 6.256], [1.63, 1.534, 10.418], [6.946, 0.243, 7.192], [1.676, 1.058, 14.403], [10.276, 8.782, 22.905], [3.272, 2.284, 21.337], [8.521, 4.688, 23.332], [8.524, 0.874, 21.817], [10.27, 2.286, 21.334], [5.023, 0.874, 21.82], [5.196, 5.155, 17.925], [8.514, 1.374, 19.483], [3.272, 7.532, 21.32], [1.524, 9.926, 23.337], [10.28, 6.518, 17.72], [8.527, 9.93, 23.338], [10.274, 5.005, 21.518], [6.774, 8.783, 22.909], [6.772, 10.259, 21.528], [1.525, 6.12, 21.8], [8.44, 5.195, 15.902], [1.765, 3.444, 18.981], [5.02, 9.93, 23.343], [1.516, 0.981, 19.635], [10.279, 7.532, 21.318], [3.274, 3.538, 22.918], [6.773, 3.541, 22.913], [8.522, 2.244, 23.289], [3.288, 2.127, 19.248], [10.272, 3.538, 22.916], [10.275, 10.259, 21.522], [6.918, 9.128, 17.536], [5.024, 10.069, 17.516], [8.505, 5.377, 17.808], [5.025, 2.242, 23.294], [5.343, 1.563, 12.53], [6.818, 7.869, 19.199], [1.524, 0.873, 21.816], [10.433, 2.313, 19.167], [1.606, 8.871, 19.314], [1.524, 7.484, 23.276], [10.284, 7.873, 19.213], [1.524, 4.682, 23.334], [1.293, 5.14, 17.962], [1.488, 6.376, 19.698], [5.05, 6.328, 19.677], [6.774, 5.006, 21.512], [8.526, 7.49, 23.271], [6.769, 2.285, 21.333], [3.276, 5.002, 21.52], [3.256, 7.621, 19.108], [8.524, 6.123, 21.798], [5.042, 1.048, 19.745], [5.025, 4.687, 23.334], [8.492, 6.472, 19.657], [3.273, 8.781, 22.908], [7.072, 4.055, 18.42], [8.578, 10.338, 17.691], [1.519, 2.239, 23.29], [6.719, 6.546, 17.621], [10.283, 9.175, 17.573], [5.062, 4.821, 15.996], [6.776, 7.535, 21.319], [3.179, 8.82, 17.328], [4.73, 3.364, 18.691], [5.018, 9.962, 15.593], [3.24, 5.988, 17.8], [6.62, 1.149, 17.541], [5.027, 7.489, 23.271], [8.2, 2.298, 14.602], [6.605, 2.277, 19.165], [3.274, 10.257, 21.524], [10.401, 1.185, 17.574], [9.912, 3.975, 18.231], [5.024, 6.121, 21.799], [1.556, 10.23, 17.721], [1.727, 9.923, 10.96], [3.219, 6.864, 13.888], [3.233, 8.972, 14.821], [7.947, 3.134, 12.484], [3.056, 2.368, 12.127], [1.315, 4.633, 16.104], [5.592, 2.194, 15.176], [8.556, 9.049, 19.403], [10.587, 1.507, 14.386], [3.244, 7.723, 11.466], [6.762, 6.73, 14.818], [9.969, 3.798, 15.175], [1.8, 0.03, 15.653], [3.094, 4.816, 14.952], [8.69, 10.381, 15.609], [4.97, 8.799, 19.19]]}, "run_times": ["melt and quench of 2 cells with the learned potential PET-MAD, 64 runs (160 atoms): 3,443 to 6,582 s each on 4 vCPUs (AMD EPYC, Intel Xeon).", "r²SCAN relaxation, 127 runs (160 atoms): 231 to 2,718 s each on 16 vCPUs (AMD EPYC, Intel Xeon).", "HSE06 single point, 4 runs (160 atoms): 812 to 946 s each on 16 vCPUs (Intel Xeon)."]}